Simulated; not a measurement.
{"formula": "Y2Co2Ga", "space_group": "Immm", "property": "magnetic ground state among collinear orders", "method": {"name": "r²SCAN", "program": "dft", "known_error": "On metals of V to Ni other than oxides and halides in our tests, it told rightly whether a magnet has a net moment or is an antiferromagnet in 82 of 96, made strong magnets' net moments 14% too large on average, and gave moments to 13 of 22 that have no magnetic order. Its competing phases and elements may have used any of our builds. Put on one zero, their energies agreed within 0.13 meV per atom in nine of ten, but about one magnetic run in fifty ended in another state."}, "notes": ["The moments are spins alone, and a site's is that within a sphere whose radius is about 0.4 of its atom's shortest bond.", "The polarisation is averaged over about 0.1 eV.", "Moments that are too large can reverse the polarisation's sign, as they do in iron.", "r²SCAN puts the magnetic metals Cr, Fe and Co too low in energy beside many of their compounds, so one that has been made can seem unstable, most of all where that element is among its competing phases.", "In our tests r²SCAN made most magnetic metals' net moments too large, a few by over half. A weak moment can be several times too large, and even a large one may not be real."], "caution": "Some of these results are doubtful; see the notes after them.", "values": {"magnetic_order": "ferromagnetic", "kind_of_order_is_decided_in_this_method": true, "net_moment_μB_per_formula_unit": 2.38, "magnetisation_T": 0.29, "site_moments_μB": {"Y": -0.11, "Co": 1.53}, "spin_polarisation_at_fermi_level_percent": 21, "list_of_orders": [{"order": "parallel spins", "energy_meV_per_magnetic_atom": 0}, {"order": "spins opposed in none of the Co–Co pairs at 2.38 Å, none at 2.64 Å, half at 4.28 Å and 1/3 at 4.89 Å", "energy_meV_per_magnetic_atom": 40}, {"order": "spins opposed in none of the Co–Co pairs at 2.38 Å, none at 2.64 Å, all at 4.28 Å and 2/3 at 4.89 Å", "energy_meV_per_magnetic_atom": 59}, {"order": "spins opposed in none of the Co–Co pairs at 2.38 Å, none at 2.64 Å, none at 4.28 Å and 2/3 at 4.89 Å", "energy_meV_per_magnetic_atom": 62}, {"order": "spins opposed in all of the Co–Co pairs at 2.38 Å, none at 2.64 Å, none at 4.28 Å and 2/3 at 4.89 Å (1.2 μB on Co)", "energy_meV_per_magnetic_atom": 226}]}, "structure": {"cell": {"a": 4.281, "b": 5.018, "c": 8.775}, "sites": [["Y", "4i", 0, 0, 0.3071], ["Co", "4g", 0, 0.2631, 0], ["Ga", "2b", 0, 0.5, 0.5]], "relaxed_in": "r²SCAN", "starting_structure": "a calculated one from the Materials Project"}, "ground_state": {"method": "r²SCAN", "program": "dft", "energy_above_hull_meV_per_atom": 70}, "notes_on_the_results": {"notes": ["By their coarse meshes of k-points, the list's energies can be several meV off.", "This is the lowest state found from 12 collinear starts. The list's distances and energies, per Co, are from rougher runs with fewer k-points, on the structure relaxed from parallel spins. With the two compared states relaxed and with the full k-points, the best other state of short period (spins opposed in none of the pairs at 2.38 Å, none at 2.64 Å, all at 4.28 Å and 2/3 at 4.89 Å) lies 53 meV per Co higher. An order that turns over less often, as with two layers up and two down, or unevenly, as with one spin in four, lies closer to parallel spins, at +36 meV per Co with the full k-points, but isn't counted as the best other state. At least one more order whose period is longer than the shortest in its direction lies closer too, and isn't counted either. The list leaves out further states, from +82 up."]}}